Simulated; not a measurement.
{"formula": "Ba2YCu3O7", "space_group": "Pmmm", "property": "sound speeds, the Debye temperature, and rough estimates of the thermal conductivity", "method": {"name": "Christoffel's equation for sound, starting from the crystal as relaxed in rev-vdW-DF2", "program": "VASP 6.6.1", "run_in": "rev-vdW-DF2", "by_quantity": ["Debye temperature, longitudinal speed of sound, transverse speed of sound: rev-vdW-DF2, from the elastic constants"], "in_general": "The elastic constants, from strained cells in the ground state's own method, give the speeds and the Debye temperature. Cahill's model gives the conductivity of a glass, and Slack's formula a rough one for the crystal, with no scattering calculated and the anharmonicity guessed from Poisson's ratio. In our test on 51 measured crystals, with r²SCAN's elastic constants, Slack's was typically off by a factor of 2.6, either way. The ground state's own program gives the stresses. Our own scripts fit the elastic constants to them, and apply the published formulas."}, "values": {"longitudinal_sound_speed_of_a_polycrystal_in_km/s": 5.62, "shear_sound_speed_of_a_polycrystal_in_km/s": 3.05, "Debye_mean_of_the_sound_speeds_in_km/s": 3.38, "highest_sound_speed_in_any_direction_in_km/s": 6.43, "lowest_sound_speed_in_any_direction_in_km/s": 2.65, "acoustic_impedance_of_a_polycrystal_in_MRayl": 36.0, "Debye_temperature_from_the_elastic_constants_in_K": 425, "least_lattice_thermal_conductivity_at_300_K_by_Cahill's_model_in_W/(m_K)": 1.02, "lattice_thermal_conductivity_at_300_K_by_Slack's_formula_in_W/(m_K)": null}, "structure": {"cell": {"a": 3.804, "b": 3.907, "c": 11.628}, "sites": [["Ba", "2q", 0, 0, 0.319], ["Y", "1a", 0, 0, 0], ["Cu", "1h", 0.5, 0.5, 0.5], ["Cu", "2t", 0.5, 0.5, 0.1478], ["O", "1d", 0.5, 0, 0.5], ["O", "2r", 0, 0.5, 0.1204], ["O", "2s", 0.5, 0, 0.1231], ["O", "2t", 0.5, 0.5, 0.3388]], "relaxed_in": "rev-vdW-DF2", "starting_structure": "a measured one from the Crystallography Open Database"}, "notes_on_the_results": {"notes": ["Sound, from the elastic constants by VASP's rev-vdW-DF2: in a polycrystal 5.62 km/s lengthwise and 3.05 in shear, from a bulk modulus of 123 GPa, a shear modulus of 59.7 GPa and a density of 6.40 g/cm³. Its acoustic impedance is 36.0 MRayl.", "The three waves' speeds in km/s are 5.95, 3.68 and 2.65 along a; 6.10, 3.68 and 2.88 along b; 5.05, 2.88 and 2.65 along c. Over all directions they range from 2.65 to 6.43.", "Debye temperature: 425 K, from a mean speed of 3.38 km/s, which is over the single crystal's directions and weights the slowest waves most.", "Cahill's model gives 1.02 W/(m K) at 300 K for the conductivity that its lattice would have as a glass, which is roughly the least that it could have.", "In rev-vdW-DF2 it is a metal, whose electrons carry and scatter heat, so Slack's estimate is left out."]}, "run_times": {"this_calculation": ["The learned potential PET-OMat, finite-difference Hessian to precondition DFT's relaxation, 6 runs (13 atoms): 14 to 15 s each on 4 vCPUs (AMD EPYC), summing to 85 s.", "VASP, rev-vdW-DF2 relaxation in a fixed cell for the elastic constants, 6 runs (13 atoms, 1,125 k-points, 3 steps): 23 min to 1.7 h each on 16 vCPUs, summing to 4.6 h.", "Together these used 73 vCPU-hours."]}}